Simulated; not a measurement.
{"formula": "KTbGeS4", "space_group": "P2_1", "property": "quasiparticle band gap", "method": {"name": "G₀W₀ from r²SCAN, without phonons or spin–orbit coupling", "program": "our DFT code", "known_error": "In our tests on five crystals with 4f electrons in the core, to which it gave 4 to 7 eV, G₀W₀ from r²SCAN lay 0.4 to 2.2 eV above the measured gap, mostly an edge of absorption, which real 4f levels can lower."}, "notes": ["The 4f electrons of Tb are held in the core, so this is the gap between the other bands, and any 4f level inside it is missed. There is no harder PAW file with that core, so every run has the usual one for Tb.", "Excitons absorb light below this gap: by some tens of meV in a covalent semiconductor, by up to several tenths of an eV in an oxide, and by 1 to 4 eV where molecular ions or separate groups, such as NO₂⁻ or VO₄³⁻, hold them.", "Our DFT code gives the quasiparticle levels, and our own scripts extrapolate them in plane waves and k-points and interpolate them onto a denser mesh of k-points.", "Coordinates of k are in the reciprocal axes of the conventional cell.", "The remaining notes are on the crystal's structure and ground state.", "Tb is calculated as trivalent, with its 4f electrons held in the core, so their moment and levels are left out. Its PAW file is pslibrary's, regenerated with an added f projector that was set by agreement with VASP."], "values": {"band_gap_eV": 4.2, "gap_type": "indirect", "valence_top_at": "Γ", "conduction_bottom_at": "zone-boundary point k = (0.5, 0, 0)", "least_direct_gap_eV": 4.3, "least_direct_gap_at": "Γ", "numerical_error_eV": 0.06, "quasiparticle_weight_at_valence_top": 0.78, "quasiparticle_weight_at_conduction_bottom": 0.8, "gap_between_the_same_states_in_r²SCAN_eV": 2.8, "gap_between_the_same_states_with_bare_exchange_eV": 9.8}, "structure": {"cell": {"a": 6.466, "b": 6.64, "c": 8.518, "beta": 107.81}, "sites": [["K", "2a", 0.2389, 0, 0.4374], ["Tb", "2a", 0.2707, 0.0145, 0.9478], ["Ge", "2a", 0.2782, 0.4805, 0.1781], ["S", "2a", 0.0682, 0.4172, 0.9247], ["S", "2a", 0.0769, 0.478, 0.3415], ["S", "2a", 0.4714, 0.7413, 0.7767], ["S", "2a", 0.4854, 0.7517, 0.2067]], "relaxed_in": "r²SCAN+rVV10", "starting_structure": "a measured one from the Crystallography Open Database"}, "ground_state": {"method": "r²SCAN+rVV10", "program": "our DFT code", "energy_above_hull_meV_per_atom": 0, "band_gap_eV": 2.78, "magnetic_order_without_4f_moments": "none"}, "notes_on_the_results": {"notes": ["G₀W₀ starts from r²SCAN without rVV10, whose gap on this structure is 2.80 eV.", "On 16 k-points, with the screening and the empty bands cut off at 100 eV, G₀W₀'s gap is an unconverged 4.09 eV. Extrapolating the mesh, from 6 and 16 points, changes that by +0.01 eV. Extrapolating the basis, by runs with harder PAW files and cutoffs of up to 260 eV on a coarser mesh, and by a remainder that is fitted to higher cutoffs in small cells, changes it by +0.10 eV. The numerical error is about ±0.06 eV, mostly from the basis."]}, "run_times": {"this_property": ["Our DFT code, G₀W₀@r²SCAN quasiparticle energies with their ground state, 4 runs (14 atoms): from 17 s (2 k-points, 849 bands, 100 eV screening cutoff) to 83 s (2 k-points, 1,734 bands, 165 eV screening cutoff) on 4 vCPUs (Intel Xeon), summing to 3.4 min.", "Our DFT code, G₀W₀@r²SCAN quasiparticle energies with their ground state, 2 runs (14 atoms): 1.8 min (16 k-points, 849 bands, 100 eV screening cutoff) and 2.1 min (2 k-points, 3,372 bands, 260 eV screening cutoff) on 16 vCPUs (Intel Xeon).", "Our DFT code, r²SCAN+rVV10 single point with band energies (14 atoms, 30 k-points, bands at 3 k-points): 20 s on 4 vCPUs (Intel Xeon).", "Together these used 76 vCPU-minutes."]}}